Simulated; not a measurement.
{"formula": "As2Se3", "space_group": "P-31c", "property": "electric field gradients and quadrupole couplings", "method": {"name": "r²SCAN+rVV10", "program": "dft", "known_error": "In our tests on 74 crystals, 83 quadrupole couplings of various elements lay typically 10% from the measured ones, and within 25% four times in five, though small ones can be far off."}, "notes": ["The gradients are for atoms at rest. Vzz is the tensor's principal value of largest size. A coupling is the size of eQVzz/h, for the isotope's tabulated quadrupole moment Q (Stone, IAEA, INDC(NDS)-0833, 2021). A site's number counts its element's sites in the structure's order."], "caution": "Some of these results are doubtful; see the notes after them.", "values": {"sites": {"As1": {"Vzz_1e21_V_per_m2": 3.72, "asymmetry": 0.0, "Vzz_axis": "along c", "isotope": "75As", "quadrupole_coupling_size_MHz": 28.0, "highest_NQR_line_MHz": 14.0}, "As2": {"Vzz_1e21_V_per_m2": 1.62, "asymmetry": 0.0, "Vzz_axis": "along c", "isotope": "75As", "quadrupole_coupling_size_MHz": 12.2, "highest_NQR_line_MHz": 6.1}, "As3": {"Vzz_1e21_V_per_m2": -0.46, "asymmetry": 0.0, "Vzz_axis": "along c", "isotope": "75As", "quadrupole_coupling_size_MHz": 3.43, "highest_NQR_line_MHz": 1.71}, "Se": {"Vzz_1e21_V_per_m2": -14.7, "asymmetry": 0.93}}}, "structure": {"cell": {"a": 6.544, "c": 13.084}, "sites": [["As", "2b", 0, 0, 0], ["As", "2c", "1/3", "2/3", 0.25], ["As", "4f", "1/3", "2/3", 0.4983], ["Se", "12i", 0.0201, 0.341, 0.1216]], "relaxed_in": "r²SCAN+rVV10", "starting_structure": "a calculated one from the Open Quantum Materials Database"}, "ground_state": {"method": "r²SCAN+rVV10", "program": "dft", "energy_above_hull_meV_per_atom": 120, "magnetic_order": "none"}, "notes_on_the_results": {"notes": ["By Löwdin's projections, As1's p orbital along the axis of Vzz holds 0.88 electrons, and the two across it 0.93 each on average; As2's p orbital along the axis of Vzz holds 0.89 electrons, and the two across it 0.92 each on average; As3's p orbital along the axis of Vzz holds 0.90 electrons, and the two across it 0.91 each on average. These counts move charge from anions to cations, so they compare only between sites with like neighbours, and to about 0.03 electron. In our tests an imbalance of under 0.2 electron followed the gradient poorly.", "At Se, a coarser mesh of k-points may change the gradient by up to a quarter, or by 0.04 × 10²¹ V/m² where it is small.", "Where the asymmetry is near 1, Vzz's sign and axis say little.", "The remaining notes are on the crystal's structure and ground state.", "The crystal lies 120 meV per atom above another structure of this formula, a measured one (COD 9011471) in space group P2_1/c, whose strongest bonds, judged by their lengths, form layers."]}, "run_times": {"this_property": ["r²SCAN+rVV10 single point with electric field gradients, 2 runs (20 atoms): 17 s (256 k-points) and 24 s (500 k-points) on 16 vCPUs (AMD EPYC).", "r²SCAN+rVV10 single point (20 atoms, 256 k-points): 27 s on 16 vCPUs (AMD EPYC).", "Together these used 18 vCPU-minutes."]}}